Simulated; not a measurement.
{"formula": "HfNiIrSn", "space_group": "F-43m", "property": "relaxed structure and formation energy", "method": {"name": "r²SCAN", "program": "dft", "known_error": "On alloys and other crystals with few anions or none in our tests, it missed measured formation enthalpies by 0.05 eV per atom and volumes by 1.5% on average. Its competing phases and elements may have used any of our builds. Put on one zero, their energies agreed within 0.13 meV per atom in nine of ten, but about one magnetic run in fifty ended in another state."}, "notes": ["A learned potential took the relaxation's first steps, and DFT finished it. No distortion of lower symmetry was looked for, except any that an order of spins or orbitals brings, so the crystal may be unstable against one.", "The values with spin–orbit coupling rest on a further run, with no atom moved. All the others leave it out.", "The hull is built from a list of measured and predicted phases of these elements, in the same method. Most of those were relaxed by a learned potential and then loosely by DFT, which in a few left the potential's cell as it was.", "In our tests the cohesive energies of 22 transition metals missed by 0.4 eV per atom on average, and a compound carries its elements' errors in proportion.", "The states at the Fermi level are averaged over about 0.1 eV.", "Our list of phases has no other structure of this formula, so none was compared.", "r²SCAN puts grey tin, the reference for Sn, about 0.1 eV per atom too far below white tin, the metal (against the real difference in Mehl et al., arXiv:2010.07168). So a metal's formation energy can be about 0.1 eV too high for each Sn atom, as our fit to measured intermetallics also finds, with a wide scatter. That changes its energy above the hull only where elemental Sn is a competing phase."], "values": {"formation_energy_eV_per_atom": -0.551, "energy_above_hull_meV_per_atom": 125, "cohesive_energy_eV_per_atom": 5.9, "band_gap_eV": 0.0, "states_at_fermi_level_per_eV_per_atom": 0.62, "unenhanced_sommerfeld_coefficient_mJ_per_K2_per_mol_of_atoms": 1.47, "density_g_per_cm3": 13.96, "volume_Å3_per_atom": 16.3, "magnetic_order": "none", "formation_energy_with_spin_orbit_eV_per_atom": -0.546, "band_gap_with_spin_orbit_eV": 0.0, "states_at_fermi_level_with_spin_orbit_per_eV_per_atom": 0.64, "dimensions_of_bonding": 3, "is_polar": false, "nearest_neighbours_Å": {"Hf–Ni": 2.77, "Ir–Sn": 2.77, "Ni–Sn": 2.77}, "neighbours": {"Hf": "4 Ni at 2.77 Å, 4 Ir at 2.77 Å and 6 Sn at 3.19 Å", "Ni": "4 Hf at 2.77 Å, 4 Sn at 2.77 Å and 6 Ir at 3.19 Å", "Ir": "4 Sn at 2.77 Å, 4 Hf at 2.77 Å and 6 Ni at 3.19 Å", "Sn": "4 Ni at 2.77 Å, 4 Ir at 2.77 Å and 6 Hf at 3.19 Å"}, "lowest_mixture_of_other_formulas": [{"formula": "Hf3Ir4Sn3", "space_group": "P3m1", "share_of_atoms": 0.625, "formation_energy_eV_per_atom": -0.835, "structure_is_from": "our own calculations"}, {"formula": "HfNi3", "space_group": "R-3m", "share_of_atoms": 0.234, "formation_energy_eV_per_atom": -0.498, "structure_is_from": "the Materials Project"}, {"formula": "Ni6Sn5", "space_group": "C2/c", "share_of_atoms": 0.129, "formation_energy_eV_per_atom": -0.226, "structure_is_from": "our own calculations"}, {"formula": "HfNiSn", "space_group": "F-43m", "share_of_atoms": 0.012, "formation_energy_eV_per_atom": -0.681, "structure_is_from": "the Materials Project"}], "energy_above_that_mixture_meV_per_atom": 125}, "structure": {"cell": {"a": 6.389}, "sites": [["Hf", "4a", 0, 0, 0], ["Ni", "4c", 0.25, 0.25, 0.25], ["Ir", "4d", 0.75, 0.75, 0.75], ["Sn", "4b", 0.5, 0.5, 0.5]], "relaxed_in": "r²SCAN", "before_relaxation": {"source": "a calculated one from the Alexandria database", "space_group": "F-43m", "cell": {"a": 6.44}, "sites": [["Hf", "4a", 0, 0, 0], ["Ni", "4c", 0.25, 0.25, 0.25], ["Ir", "4d", 0.75, 0.75, 0.75], ["Sn", "4b", 0.5, 0.5, 0.5]]}}, "notes_on_the_results": {"notes": ["The formation energy is relative to hcp Hf, ferromagnetic fcc Ni, fcc Ir and grey Sn.", "No lower state came from starting with parallel or opposed spins."]}, "run_times": {"relaxation_and_ground_state": ["The learned potential PET-OMat, first guess at the structure, which DFT may not use (4 atoms): 12 s on 4 vCPUs (AMD EPYC).", "r²SCAN single point, 12 runs: from 9 s (4 atoms, 8×8×8 k-mesh, light settings) to 39 s (8 atoms, 256 k-points, spin-polarised, light settings) on 4 vCPUs (Intel Xeon), summing to 3.9 min.", "r²SCAN relaxation, 2 runs (4 atoms): 13 s (8×8×8 k-mesh, 4 steps) and 35 s (15×15×15 k-mesh, 3 steps) on 4 vCPUs (Intel Xeon).", "r²SCAN single point with band energies (4 atoms, 9×9×9 k-mesh, bands at 132 k-points): 16 s on 4 vCPUs (Intel Xeon).", "r²SCAN single point with density of states (4 atoms, 13×13×13 k-mesh): 16 s on 4 vCPUs (Intel Xeon).", "r²SCAN+SOC single point with density of states (4 atoms, 13×13×13 k-mesh): 9 s on 16 vCPUs (AMD EPYC).", "Together these used 24 vCPU-minutes."]}}